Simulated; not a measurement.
{"formula": "Pd8ZnSe2", "space_group": "Cm", "property": "relaxed structure and formation energy", "method": {"name": "r²SCAN", "program": "dft", "known_error": "On alloys and other crystals with few anions or none in our tests, it missed measured formation enthalpies by 0.05 eV per atom and volumes by 1.5% on average. Its competing phases and elements may have used any of our builds. Put on one zero, their energies agreed within 0.13 meV per atom in nine of ten, but about one magnetic run in fifty ended in another state."}, "notes": ["A learned potential took the relaxation's first steps, and DFT finished it. No distortion of lower symmetry was looked for, except any that an order of spins or orbitals brings, so the crystal may be unstable against one.", "The hull is built from a list of measured and predicted phases of these elements, in the same method. Most of those were relaxed by a learned potential and then loosely by DFT, which in a few left the potential's cell as it was.", "In our tests the cohesive energies of 22 transition metals missed by 0.4 eV per atom on average, and a compound carries its elements' errors in proportion.", "The states at the Fermi level are averaged over about 0.1 eV.", "A label such as Pd1 counts that element's sites, in the structure's order.", "Our list of phases has no other structure of this formula, so none was compared."], "structure": {"cell": {"a": 7.112, "b": 12.616, "c": 4.689, "beta": 125.09}, "sites": [["Pd", "2a", 0, 0, 0], ["Pd", "2a", 0.244, 0, 0.7281], ["Pd", "4b", 0.1144, 0.3865, 0.7743], ["Pd", "4b", 0.3936, 0.1961, 0.0682], ["Pd", "4b", 0.4034, 0.3367, 0.5446], ["Zn", "2a", 0.6372, 0, 0.3049], ["Se", "4b", 0.1928, 0.1613, 0.3738]], "relaxed_in": "r²SCAN", "before_relaxation": {"source": "a calculated one from the Alexandria database", "space_group": "Cm", "cell": {"a": 7.168, "b": 12.763, "c": 4.735, "beta": 125.43}, "sites": [["Pd", "2a", 0, 0, 0], ["Pd", "2a", 0.2397, 0, 0.724], ["Pd", "4b", 0.1137, 0.3858, 0.7773], ["Pd", "4b", 0.3921, 0.1963, 0.0688], ["Pd", "4b", 0.4031, 0.3348, 0.5491], ["Zn", "2a", 0.6377, 0, 0.306], ["Se", "4b", 0.1895, 0.1609, 0.3694]]}}, "values": {"formation_energy_eV_per_atom": -0.229, "energy_above_hull_meV_per_atom": 67, "cohesive_energy_eV_per_atom": 3.8, "band_gap_eV": 0.0, "states_at_fermi_level_per_eV_per_atom": 0.45, "unenhanced_sommerfeld_coefficient_mJ_per_K2_per_mol_of_atoms": 1.06, "density_g_per_cm3": 10.37, "volume_Å3_per_atom": 15.65, "magnetic_order": "none", "dimensions_of_bonding": 3, "is_polar": true, "nearest_neighbours_Å": {"Pd–Se": 2.51, "Pd–Zn": 2.54}, "neighbours": {"Pd1": "2 Se at 2.52 Å, 6 Pd at 2.68 to 2.80 Å and 1 Zn at 2.76 Å", "Pd2": "2 Se at 2.52 Å, 1 Zn at 2.54 Å and 8 Pd at 2.68 to 2.91 Å", "Pd3": "1 Se at 2.53 Å, 2 Zn at 2.71 and 2.79 Å and 9 Pd at 2.71 to 3.08 Å", "Pd4": "3 Se (1 at 2.51, 1 at 2.58 and 1 at 2.74 Å), 8 Pd at 2.80 to 3.06 Å and 1 Zn at 2.85 Å", "Pd5": "3 Se (1 at 2.53, 1 at 2.60 and 1 at 3.19 Å), 1 Zn at 2.58 Å and 9 Pd at 2.75 to 3.08 Å", "Zn": "10 Pd at 2.54 to 2.85 Å", "Se": "9 Pd (8 at 2.51 to 2.74 and 1 at 3.19 Å)"}, "lowest_mixture_of_other_formulas": [{"formula": "Pd5ZnSe", "space_group": "P4/mmm", "share_of_atoms": 0.636, "formation_energy_eV_per_atom": -0.343, "structure_is_from": "the Materials Project"}, {"formula": "Pd4Se", "space_group": "P-42_1c", "share_of_atoms": 0.253, "formation_energy_eV_per_atom": -0.174, "structure_is_from": "the Materials Project"}, {"formula": "Pd7Se4", "space_group": "P2_12_12", "share_of_atoms": 0.111, "formation_energy_eV_per_atom": -0.302, "structure_is_from": "the Materials Project"}], "energy_above_that_mixture_meV_per_atom": 67}, "notes_on_the_results": {"notes": ["Through their 2 Se, Pd1 and Pd2 each share an edge with 1 Pd, and corners with 14 Pd (Pd–Se–Pd 56 to 156°). Through its 1 Se, Pd3 shares corners with 8 Pd (Pd–Se–Pd 65 to 148°). Through their 3 Se, Pd4 and Pd5 each share edges with 3 Pd, and corners with 18 Pd (Pd–Se–Pd 56 to 168°). That count leaves out Zn.", "The formation energy is relative to fcc Pd (ferromagnetic in r²SCAN, unlike the real metal; the moments lower that metal by about 10 meV per Pd atom), hcp Zn and trigonal Se.", "No lower state came from starting with parallel spins."]}, "run_times": {"relaxation_and_ground_state": ["The learned potential PET-MAD, first guess at the structure, which DFT may not use (11 atoms): 29 s on 4 vCPUs (AMD EPYC).", "r²SCAN single point, 2 runs (11 atoms): 25 s (63 k-points, spin-polarised) and 34 s (192 k-points, light settings) on 4 vCPUs (Intel Xeon).", "r²SCAN single point, 3 runs (11 atoms): from 10 s to 16 s (both of those: 192 k-points, spin-polarised, light settings) on 16 vCPUs (AMD EPYC), summing to 40 s.", "r²SCAN relaxation (11 atoms, 216 k-points, 6 steps): 34 s on 16 vCPUs (Intel Xeon).", "r²SCAN single point with band energies (11 atoms, 288 k-points, bands at 395 k-points): 35 s on 16 vCPUs (AMD EPYC).", "Together these used 35 vCPU-minutes."]}}